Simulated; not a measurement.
{"film": "amorphous In₂O₃", "atoms_in_a_cell": {"In": 72, "O": 108}, "method": "Plane-wave PAW calculations in our DFT code, on periodic amorphous cells of about 72 metal atoms, which a learned potential quenched and r²SCAN relaxed. The other methods are single points there, and the nuclei are at rest. DD-PBE0 has 1/ε∞ of exact exchange, and HISS is a double range-separated hybrid. DD-RSH-CAM has Thomas and Fermi's range here, counting the d shells, which isn't fitted to ε(q) as the published method's is. In the gaps that share is 0.243 and that range 1.27 Å⁻¹, while for ε∞ DD-PBE0's share is 1.11 over r²SCAN's ε∞ of the cell. The structures are from the one k-point (¼, ¼, ¼), and the levels and masses from a 2×2×2 mesh that includes Γ. Permittivities are by perturbation theory, with the field on a shifted 2×2×2 mesh. The middle of the smooth cutoff is at 540 eV, or 510 in the hybrids and 570 in TASK, and the ageing's trials were at 330.", "film's_making": "The film is modelled by 7 cubic, periodic and stoichiometric cells of 180 atoms, with no surface and no hydrogen of their own. A learned potential cooled each from a melt, at 30 K/ps from 1,900 to 700 K, at no pressure. Most compositions were cooled more slowly, but those like this one then tend to crystallise. 5 more of this film's cells were dropped for beginning to crystallise. r²SCAN relaxed the cells to zero pressure, though a cube keeps a shear stress of about 1 GPa, and aged them: it put a vacancy (neutral, and +2) or a proton at each O, or a hydride beside each metal atom, relaxed, undid that and relaxed again, and kept any form that was over 0.04 eV lower with no O–O or metal–metal bond. A wider search can still find lower ones. A sputtered or ALD film isn't made so, and its structure may differ.", "definitions": "The gap is from the highest filled level to the lowest empty one. The former is a localised tail state, so it isn't a Tauc gap. An edge's zero is the electrostatic potential within 0.5 Å of the O nuclei, less the free atom's, as a mean. It depends on the PAW datasets, so only changes between films in one method mean anything. Those aren't band offsets, since the zero moves with O's neighbours, as a core level does. The mass is the mean of three at the conduction band's minimum, with no carriers. The ions' part is harmonic and at fixed strain, and one soft mode can raise it greatly, so a film's is its cells' median. A metal atom is bonded to each O within 2.65 Å for In, 2.4 for Ga and 2.5 for Zn. The number of atoms that a state is spread over is the inverse of the sum of their shares' squares. Bragg strength is the mean of the three largest |⟨exp(ik·r)⟩|², and crystal-like atoms are counted by Steinhardt's q₆, each for the more ordered of the cations and the anions. A cell that passed 0.35 or 25% was dropped.", "known_errors": "In one cell of InGaZnO₄, Γ alone gave gaps within 0.05 eV (1.1%) of this mesh's in r²SCAN, TASK, HSE06, PBE0, DD-RSH-CAM and G₀W₀, and finer meshes raised r²SCAN's ε∞ by 0.4%. G₀W₀'s gap there, at Γ, was 21% wider from HSE06 than from r²SCAN. Before any ageing, eight cells of InGaZnO₄ that were three times as large had mean gaps at Γ 11 ± 4% narrower in r²SCAN and 7 ± 2% in HSE06 than eight of this size (with standard errors). So the gap isn't converged in size, probably since a larger cell holds a deeper tail state. In r²SCAN those cells were 1.3 ± 0.8% denser, and their mean bonds 0.1 to 0.2% longer. For ten cells drawn at random across the films, r²SCAN in VASP (at 600 eV, with its own PAW datasets) gave gaps at Γ 1.2 to 2.7% narrower than our DFT code's, and pressures of 0.8 to 1.1 GPa, which our DFT code's stiffnesses turn into 0.8 to 1.2% more volume. With harder datasets, at 750 eV and Γ alone, one of them had −0.6 GPa.", "lab_check": "Against measured films, r²SCAN's densities of InGaZnO₄, In₂O₃ and Ga₂O₃ were 2.3% off and the peaks of six bond lengths 0.9% (root mean squares), within our bars of 5 and 2%. Ten measured gaps, of eight compositions from In:Ga:Zn 1:0:1 to Ga₂O₃, were compared with the nearest of ours. On average HSE06's were 21% too narrow, which misses our bar of 15%, r²SCAN's 56%, TASK's 25% and those of G₀W₀ on r²SCAN 6%, while HISS's were 8% too wide, DD-PBE0's 9% and DD-RSH-CAM's 34%. A measured gap is an extrapolated onset, which leaves out the tail states that set these. HSE06's changes with composition were off by 18% of the measured changes (0.14 eV), within our bar of 50%. With no bar set, for InGaZnO₄ and Ga₂O₃ the root of DD-PBE0's ε∞ was 3 to 5% under the refractive index at 620 to 980 nm, and that ε∞ with the ions' part was 1 and 10% over the static permittivity. The masses and edges weren't checked.", "cell": 5, "structure_in_r²SCAN": {"cube's_side_Å": 13.4333, "positions_Å": ["In 11.195 8.855 8.903", "In 13.008 2.112 9.627", "In 5.585 4.033 9.297", "In 8.143 6.742 4.042", "In 3.232 1.871 7.855", "In 7.548 1.156 0.344", "In 7.073 11.873 11.597", "In 9.919 6.686 0.202", "In 3.821 11.370 10.612", "In 9.778 10.053 0.167", "In 12.402 10.467 11.201", "In 10.685 13.293 11.885", "In 5.294 0.388 3.332", "In 13.264 2.016 13.336", "In 4.907 9.540 13.218", "In 2.735 2.901 1.409", "In 4.485 13.360 13.196", "In 7.505 11.787 1.757", "In 8.859 12.108 8.773", "In 12.450 5.560 11.027", "In 9.312 9.572 6.679", "In 10.807 6.659 5.832", "In 8.351 1.593 3.938", "In 11.583 7.223 2.770", "In 0.653 0.790 6.588", "In 3.651 12.340 5.943", "In 8.530 4.236 6.624", "In 0.325 6.949 8.034", "In 1.934 8.280 2.077", "In 2.739 8.868 5.552", "In 0.895 12.903 10.814", "In 7.965 4.407 1.366", "In 1.216 5.569 3.471", "In 12.558 4.780 0.842", "In 5.991 10.719 8.397", "In 3.002 2.368 4.634", "In 4.710 10.456 3.058", "In 2.116 13.242 2.637", "In 9.337 1.633 9.368", "In 12.027 12.246 8.314", "In 10.180 10.066 3.448", "In 13.424 2.172 3.217", "In 6.131 0.925 10.014", "In 7.793 6.999 8.085", "In 5.854 7.061 11.623", "In 4.129 7.779 8.729", "In 2.271 4.785 9.760", "In 10.157 3.184 11.989", "In 5.135 3.611 12.635", "In 2.051 10.782 0.175", "In 11.046 4.805 8.531", "In 8.213 4.984 10.715", "In 13.020 8.881 5.248", "In 7.286 8.325 1.435", "In 10.913 1.477 6.493", "In 12.632 11.812 0.925", "In 3.196 5.290 6.543", "In 10.725 3.895 3.575", "In 2.844 2.008 11.297", "In 2.043 8.088 11.248", "In 12.268 12.396 4.040", "In 1.530 10.082 8.315", "In 13.098 8.066 0.045", "In 5.851 7.793 5.638", "In 4.893 6.231 2.070", "In 6.061 3.948 4.486", "In 8.467 8.899 10.765", "In 10.565 1.119 1.659", "In 0.198 4.140 6.300", "In 2.291 5.446 12.969", "In 6.382 1.074 6.681", "In 7.272 11.715 5.434", "O 8.428 6.540 1.784", "O 12.731 2.381 7.105", "O 12.337 13.089 6.146", "O 0.516 9.648 1.134", "O 10.346 4.969 10.517", "O 0.869 8.539 6.807", "O 5.010 2.523 10.713", "O 5.562 12.162 6.720", "O 12.846 4.133 9.515", "O 4.680 9.431 4.878", "O 9.990 7.967 3.943", "O 0.100 6.531 1.927", "O 8.681 9.922 1.985", "O 6.093 10.122 1.447", "O 2.110 2.639 9.411", "O 5.998 13.382 1.299", "O 6.758 5.744 5.470", "O 7.671 6.984 10.379", "O 0.160 0.295 8.758", "O 11.962 0.345 0.175", "O 8.621 0.276 2.156", "O 1.111 1.420 1.477", "O 6.367 4.901 2.654", "O 5.234 2.124 8.159", "O 6.814 3.071 0.273", "O 4.565 0.971 5.409", "O 9.544 5.903 7.437", "O 12.524 6.969 4.557", "O 4.202 9.925 9.029", "O 8.362 2.880 10.737", "O 9.942 3.073 7.841", "O 10.900 5.429 1.968", "O 11.247 8.511 6.719", "O 12.164 6.975 9.364", "O 6.311 7.675 3.310", "O 3.570 1.464 2.770", "O 11.008 11.667 2.307", "O 7.875 0.244 5.464", "O 12.143 3.682 12.476", "O 11.938 10.422 4.578", "O 1.464 5.619 5.444", "O 6.341 11.877 3.571", "O 3.631 12.178 3.808", "O 3.093 9.784 12.058", "O 9.559 5.257 4.764", "O 10.357 0.230 8.082", "O 6.434 2.126 3.397", "O 1.481 5.258 7.928", "O 12.718 3.888 4.303", "O 9.921 2.489 5.034", "O 3.031 12.426 0.936", "O 3.957 4.697 0.740", "O 11.109 1.726 10.638", "O 12.906 10.269 8.922", "O 2.501 0.066 7.237", "O 3.001 6.629 2.822", "O 5.109 11.496 12.384", "O 4.064 5.197 8.537", "O 10.577 9.335 10.900", "O 12.049 2.857 1.686", "O 9.094 8.535 8.635", "O 0.372 12.162 2.620", "O 7.353 4.848 8.570", "O 8.994 13.117 10.646", "O 12.260 5.566 6.977", "O 9.026 4.883 12.928", "O 3.154 4.145 11.568", "O 8.726 8.328 12.968", "O 2.450 10.705 6.527", "O 6.028 8.136 7.872", "O 7.183 2.910 5.930", "O 12.134 12.435 10.530", "O 3.095 13.352 11.352", "O 6.450 0.449 12.072", "O 1.256 0.931 4.473", "O 1.974 8.110 9.110", "O 0.685 1.511 11.471", "O 8.336 11.652 13.241", "O 1.874 11.355 9.880", "O 3.824 7.321 6.527", "O 3.452 9.627 1.527", "O 8.000 8.003 5.950", "O 3.950 7.131 10.757", "O 5.571 7.385 0.381", "O 10.429 10.888 8.097", "O 1.075 3.991 0.404", "O 0.089 8.806 11.606", "O 1.139 5.982 11.125", "O 5.527 12.367 9.758", "O 6.101 4.985 11.325", "O 6.323 9.069 11.711", "O 9.193 3.005 2.405", "O 1.985 2.812 6.453", "O 1.817 3.571 3.207", "O 11.951 6.385 12.880", "O 1.871 7.425 13.396", "O 11.172 8.422 1.061", "O 0.492 11.724 12.581", "O 4.131 4.082 5.141", "O 9.571 1.457 13.163", "O 7.685 10.707 9.991", "O 1.379 8.808 4.024", "O 11.691 0.882 3.459", "O 11.230 11.240 12.853", "O 3.799 1.973 13.238", "O 7.573 0.650 8.507", "O 7.761 10.939 7.339", "O 9.034 10.761 4.978"], "greatest_shear_stress_from_being_held_cubic_GPa": 0.9}, "network_in_r²SCAN": {"percent_of_atoms_by_their_number_of_bonds": {"In": {"4": 3, "5": 33, "6": 64}, "O": {"3": 28, "4": 70, "5": 2}}, "bonds'_quartiles_Å": {"In–O": [2.112, 2.165, 2.235]}, "percent_of_linked_polyhedra_that_share": {"a corner": 68, "an edge": 30, "a face": 2}, "radius_of_a_cell's_widest_void_to_the_nuclei_Å": 2.4, "Bragg_strength": 0.16, "percent_of_crystal-like_atoms": 0, "mean_Bader_charges_e": {"In": 1.93, "O": -1.29}}, "edge_states_in_HSE06": {"highest_filled": {"atoms_that_it_is_spread_over": 12, "percent_on": {"In": 7, "O": 93}}, "lowest_empty": {"atoms_that_it_is_spread_over": 170, "percent_on": {"In": 47, "O": 53}}}, "warnings_on_these_values": ["permittivities: soft_polar_mode"], "values": {"gap, in eV": {"r²SCAN": 1.09, "TASK": 1.98, "HSE06": 1.99, "HISS": 2.88, "DD-PBE0": 2.61, "DD-RSH-CAM": 3.27, "G₀W₀ on r²SCAN": 2.13}, "valence edge against a reference at the O atoms, in eV": {"r²SCAN": -10.54, "TASK": -11.09, "HSE06": -11.2, "HISS": -12.21, "DD-PBE0": -11.57, "DD-RSH-CAM": -12.26}, "conduction edge against a reference at the O atoms, in eV": {"r²SCAN": -9.45, "TASK": -9.1, "HSE06": -9.22, "HISS": -9.33, "DD-PBE0": -8.96, "DD-RSH-CAM": -8.99}, "electron's effective mass, in m₀": {"r²SCAN": 0.188, "TASK": 0.236, "HSE06": 0.21}, "optical permittivity ε∞": {"r²SCAN": 4.55, "DD-PBE0": 4.15}, "ions' part of the static permittivity": {"r²SCAN": 14.7}, "density, in g/cm³": {"r²SCAN": 6.85}, "mean In–O bond, in Å": {"r²SCAN": 2.188}, "mean number of bonds of In": {"r²SCAN": 5.61}, "mean number of bonds of O": {"r²SCAN": 3.74}}, "ageing_in_r²SCAN": {"trials": 557, "of_which_lowered_the_cell": 7, "lower_forms_taken": 4, "each_cell's_fall_in_energy_eV": [0.66], "like_trials_afterwards_at_random_sites": 24, "falls_of_over_0.04_eV_in_those": []}, "note_on_the_runs": "A run of the ageing, or of its test, holds dozens to hundreds of relaxations, of which only the longest gives the steps and atoms below. A figure in a warning there is one run's.", "run_times": ["anneals by molecular dynamics, and relaxations with a learned potential, and not DFT, 3 runs (180 atoms): 175 to 1,115 s each on one shared H100.", "r²SCAN relaxation of the atoms and the volume, in our DFT code, 2 runs (180 atoms): 10 to 12 s each on one H200.", "r²SCAN relaxations that age the cell, in our DFT code, 2 runs (181 atoms): 749 to 1,215 s each on one H200.", "permittivities by perturbation theory, in r²SCAN and then DD-PBE0, in our DFT code (180 atoms): 202 s on one H200.", "single points in r²SCAN, TASK, HSE06, HISS, DD-PBE0, DD-RSH-CAM, with the search for lower states, in our DFT code (180 atoms): 230 s on one H200.", "G₀W₀ on r²SCAN, in our DFT code (180 atoms): 48 s on one H200.", "effective masses by perturbation theory, in r²SCAN, TASK and HSE06, in our DFT code (180 atoms): 31 s on one H200.", "r²SCAN relaxations that test the cell's ageing, in our DFT code (181 atoms): 90 s on one H200."]}